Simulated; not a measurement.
{"formula": "Ba2RuRhSi2", "space_group": "P-4m2", "property": "electric field gradients and quadrupole couplings", "method": {"name": "r²SCAN+rVV10", "program": "dft", "known_error": "In our tests on 74 crystals, none a known magnet or with a U, 83 quadrupole couplings lay typically 10% from the measured ones, but small ones can be far off, and in four salts with nearly degenerate d orbitals Fe's Mössbauer splittings were mostly 1.6 to 3 times too large."}, "notes": ["The gradients are for atoms at rest. Vzz is the tensor's principal value of largest size. A coupling is the size of eQVzz/h, for the isotope's tabulated quadrupole moment Q (Stone, IAEA, INDC(NDS)-0833, 2021).", "The gradients are those of the magnetic state, whose order, uneven filling of the orbitals or slight distortion can give a site a gradient or an asymmetry that the structure's symmetry forbids. Where it makes a site's atoms differ, the largest is given. An NQR line leaves out the hyperfine field of that order, which would split it.", "The remaining notes are on the crystal's structure and ground state.", "r²SCAN+rVV10 can give a metal moments that are too large, or that the real one lacks, and can choose the wrong order."], "caution": "Some of these results are doubtful; see the notes after them.", "values": {"sites": {"Ba": {"Vzz_1e21_V_per_m2": -7.1, "asymmetry": 0.14, "Vzz_axis": "along c", "isotope": "137Ba", "quadrupole_coupling_size_MHz": 40.5, "highest_NQR_line_MHz": 20.3}, "Ru": {"Vzz_1e21_V_per_m2": 5.33, "asymmetry": 0.0, "isotope": "101Ru", "quadrupole_coupling_size_MHz": 59.3, "highest_NQR_line_MHz": 17.8}, "Rh": {"Vzz_1e21_V_per_m2": 6.24, "asymmetry": 0.0}, "Si": {"Vzz_1e21_V_per_m2": -1.24, "asymmetry": 0.48}}}, "structure": {"cell": {"a": 4.195, "c": 9.493}, "sites": [["Ba", "2g", 0, 0.5, 0.2907], ["Ru", "1a", 0, 0, 0], ["Rh", "1b", 0.5, 0.5, 0], ["Si", "2g", 0, 0.5, 0.8842]], "relaxed_in": "r²SCAN+rVV10", "starting_structure": "a calculated one from the Open Quantum Materials Database"}, "ground_state": {"method": "r²SCAN+rVV10", "program": "dft", "energy_above_hull_meV_per_atom": 0, "magnetic_order": "ferromagnetic", "kind_of_order_is_decided_in_this_method": false}, "notes_on_the_results": {"notes": ["At Ru, Rh and Si, a coarser mesh of k-points may change the gradient by up to a quarter, or by 0.04 × 10²¹ V/m² where it is small."]}, "run_times": {"this_property": ["r²SCAN+rVV10 single point with electric field gradients, 2 runs (6 atoms, spin-polarised): 44 s (1,152 k-points) and 59 s (2,352 k-points) on 16 vCPUs (AMD EPYC)."]}}